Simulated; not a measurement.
{"formula": "Ba6Sr", "space_group": "R-3m", "property": "magnetic moments under pressure", "method": {"name": "r²SCAN, from cells of slightly less and more volume with the shape and atoms relaxed, at 0 K", "program": "dft", "known_error": "In our tests of r²SCAN on three strongly magnetic metals, the net moment's fall with pressure was within 12% of the measured one in two of them, but three times too small in YFe₂, and in 29 crystals whose d ln m/d ln V was 1 or more, another meta-GGA found no magnetic order in half, and typically differed by a factor of two in the rest."}, "caution": "The crystal's structure or ground state is in some doubt; see the notes after the results.", "values": {"hydrostatic_bulk_modulus_GPa": 8.9}, "structure": {"cell": {"a": 7.122, "c": 30.893}, "sites": [["Ba", "6c", 0, 0, 0.1419], ["Ba", "6c", 0, 0, 0.2867], ["Ba", "6c", 0, 0, 0.4268], ["Sr", "3a", 0, 0, 0]], "relaxed_in": "r²SCAN", "starting_structure": "a calculated one from the Alexandria database"}, "ground_state": {"method": "r²SCAN", "program": "dft", "energy_above_hull_meV_per_atom": 7, "magnetic_order": "antiferromagnetic"}, "notes_on_the_results": {"notes": ["With 2% less and more volume (steps of 0.02 in ln V), and the shape and atoms relaxed, in the same magnetic order, the pressure changes by +0.18 and −0.17 GPa, which is a bulk modulus of 8.9 GPa. Each 1% of volume changes a by 0.33% and c by 0.34%.", "The integral of the spin density's size, which is 0.62 μB per atom, changes by −0.76% when squeezed and by +0.66% when stretched, so d ln m/d ln V is 0.35.", "The remaining notes are on the crystal's structure and ground state.", "DFT often gives a metal weak moments that the real one lacks, so this one's may not be real.", "In its magnetic order, a distortion strains the crystal by up to 1.9% and shifts atoms by up to 0.06 Å, which is averaged out in the structure that is given."]}, "run_times": {"this_property": ["r²SCAN relaxation in a fixed cell, 7 runs (14 atoms, 108 k-points, spin-polarised): from 54 s (1 step) to 90 s (2 steps) on 16 vCPUs (AMD EPYC), summing to 8.3 min."]}}